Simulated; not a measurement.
{"formula": "NiFe2O4", "space_group": "Imma", "property": "a calculation that gave no result", "of": "relaxed structure and ground state", "method": {"name": "rVV10", "program": "VASP 6.6.1", "in_general": "The crystal is relaxed with density functional theory in VASP, a plane-wave PAW code, using rVV10, a nonlocal van der Waals functional, with spin. DFT starts from a learned potential's guess (PET-MAD or PET-OMat) where that lies near the starting structure, and from the starting structure too where the guess goes far. A few collinear magnetic orders are tried wherever a moment survives, and the relaxation keeps the starting symmetry unless such an order lowers it. All this is at 0 K, for perfectly ordered crystals, without zero-point energy, spin–orbit coupling or a Hubbard U. VASP gives the energies, forces and stresses, and our own optimiser moves the atoms and the cell, with the stress corrected for the finite cutoff.", "caveats": ["The real crystal is a cubic inverse spinel, with Ni and Fe mixed on the octahedral sites. This is an ordered model of it, in Imma, whose a and b axes lie at 45° to the cube's."]}, "notes": ["Its times may leave out other runs that it had begun."], "structure": {"relaxed_in": null, "starting_structure": "a calculated one from the Materials Project", "before_relaxation": {"space_group": "Imma", "cell": {"a": 5.878, "b": 5.881, "c": 8.26}, "sites": [["Ni", "4a", 0, 0, 0], ["Fe", "4c", 0.25, 0.25, 0.25], ["Fe", "4e", 0, 0.25, 0.6225], ["O", "8h", 0, 0.0135, 0.2477], ["O", "8i", 0.2404, 0.25, 0.0084]]}}, "notes_on_the_results": {"notes": ["The electrons did not reach self-consistency."]}, "run_times": {"this_calculation": ["VASP, rVV10 single point, with its SCF unconverged, 2 runs (14 atoms, 3×3×3 k-mesh, spin-polarised, light settings): 21 to 26 min each on 16 vCPUs.", "VASP, check of an input that wasn't run, unfinished: 2 s on 16 vCPUs (AMD EPYC).", "Together these used 13 vCPU-hours."]}}